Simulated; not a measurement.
{"formula": "Cu3Si", "space_group": "Pmmn", "property": "surface energy and work function", "of": {"face": "(0 1 0)", "terminations": ["CuSi, with 2 Cu at 1.28 Å beneath it as cut", "2 Cu, with CuSi at 1.28 Å beneath it as cut"]}, "method": {"name": "r²SCAN on a slab", "program": "dft", "known_error": "In our r²SCAN tests, work functions were 0.2 eV too low on average and up to 0.7 (37 faces of 16 crystals), and five elements' mean surface energies within 21% of measurement; compounds' are untested."}, "notes": ["The surface stress is rough: in our test on one face of a metal, it went from 0.8 to 1.9 N/m with the mesh and the thickness.", "The cut breaks 33.1 Cu–Cu (2.51 to 2.61 Å) and 33.1 Cu–Si (2.50 to 2.63 Å) bonds per nm², for the two new faces together.", "The slab's two sides differ, so its energy and stress are their means, and any pair of numbers is in the order of the terminations.", "The slab is bare and stoichiometric. A learned potential (PET-OMat) chose its cut and starting positions, from which r²SCAN relaxed it, with its middle held. A reconstruction may have been missed, and no other thickness was tried."], "structure": {"origin_choice": 2, "cell": {"a": 4.083, "b": 5.134, "c": 4.44}, "sites": [["Cu", "2a", 0.25, 0.25, 0.1528], ["Cu", "4e", 0.25, 0.0008, 0.666], ["Si", "2b", 0.25, 0.75, 0.1816]], "relaxed_in": "r²SCAN", "starting_structure": "a calculated one from the Alexandria database", "slab": {"atoms": 24, "thickness_A": 15.4, "surface_cell": {"a": 4.08, "b": 4.44, "gamma": 90.0}}}, "values": {"mean_surface_energy_J_per_m2": 1.51, "work_function_eV": [4.5, 4.51], "mean_tensile_surface_stress_averaged_over_directions_N_per_m": 0.9, "outer_atoms_move_out_from_slab_middle_A": [{"Cu": -0.12, "Si": -0.15}, {"Cu": -0.13}]}, "ground_state": {"method": "r²SCAN", "program": "dft", "energy_above_hull_meV_per_atom": 12, "magnetic_order": "none"}, "notes_on_the_results": {"notes": ["Another cut of this face gives 1.47 J/m².", "Another cut of this face gives 1.51 J/m²."]}, "run_times": {"this_property": ["The learned potential PET-OMat, first guess at the structure, which DFT may not use (8 atoms): 10 s on 4 vCPUs (AMD EPYC).", "The learned potential PET-OMat, screening and relaxations of candidate slabs, 3 runs (at most 112 atoms): from 25 s (1 face) to 2.5 min (12 faces) on 16 vCPUs (AMD EPYC), summing to 4.0 min.", "r²SCAN relaxation in a fixed cell, 6 runs (cell with vacuum): from 22 s (24 atoms, 72 k-points, 4 steps) to 2.4 min (48 atoms, 45 k-points, 6 steps) on 16 vCPUs (AMD EPYC), summing to 5.5 min.", "r²SCAN single point, 10 runs: from 9 s (8 atoms, 2,310 k-points) to 2.8 min (48 atoms, 98 k-points, cell with vacuum) on 16 vCPUs (AMD EPYC), summing to 8.0 min.", "Together these used 4.7 vCPU-hours.", "These runs were for 6 cuts of its faces together."]}}